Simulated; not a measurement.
{"formula": "Ta2SeS2", "space_group": "P2_1/m", "property": "electric field gradients and quadrupole couplings", "method": {"name": "r²SCAN", "program": "dft", "known_error": "In our tests on 74 crystals, 83 quadrupole couplings of various elements lay typically 10% from the measured ones, and within 25% four times in five, though small ones can be far off."}, "notes": ["The gradients are for atoms at rest. Vzz is the tensor's principal value of largest size. A coupling is the size of eQVzz/h, for the isotope's tabulated quadrupole moment Q (Stone, IAEA, INDC(NDS)-0833, 2021). A site's number counts its element's sites in the structure's order.", "Spin–orbit coupling is left out, which can move the gradients at and beside Ta. In our tests it moved some heavy elements' by next to nothing, and Bi's in Bi₂Se₃ by over half."], "caution": "Some of these results are doubtful; see the notes after them.", "structure": {"cell": {"a": 6.346, "b": 3.401, "c": 9.041, "beta": 104.09}, "sites": [["Ta", "2e", 0.1203, 0.25, 0.1312], ["Ta", "2e", 0.3261, 0.25, 0.5096], ["Se", "2e", 0.9731, 0.25, 0.659], ["S", "2e", 0.5136, 0.25, 0.3019], ["S", "2e", 0.7381, 0.25, 0.0101]], "relaxed_in": "r²SCAN", "starting_structure": "a calculated one from the Alexandria database"}, "values": {"sites": {"Ta1": {"Vzz_1e21_V_per_m2": -13.5, "asymmetry": 0.42, "isotope": "181Ta", "quadrupole_coupling_size_MHz": 1038, "highest_NQR_line_MHz": 218}, "Ta2": {"Vzz_1e21_V_per_m2": 3.42, "asymmetry": 0.62, "isotope": "181Ta", "quadrupole_coupling_size_MHz": 262, "highest_NQR_line_MHz": 54.0}, "Se": {"Vzz_1e21_V_per_m2": 1.93, "asymmetry": 0.7}, "S1": {"Vzz_1e21_V_per_m2": 2.1, "asymmetry": 0.72, "Vzz_axis": "at 69° to its shortest bond (to Ta)", "isotope": "33S", "quadrupole_coupling_size_MHz": 3.52, "highest_NQR_line_MHz": 1.91}, "S2": {"Vzz_1e21_V_per_m2": -1.55, "asymmetry": 0.19, "Vzz_axis": "at 15° to its shortest bond (to Ta)", "isotope": "33S", "quadrupole_coupling_size_MHz": 2.6, "highest_NQR_line_MHz": 1.31}}}, "ground_state": {"method": "r²SCAN", "program": "dft", "energy_above_hull_meV_per_atom": 28, "magnetic_order": "none"}, "notes_on_the_results": {"notes": ["By Löwdin's projections, S1's p orbital along the axis of Vzz holds 1.49 electrons, and the two across it 1.49 each on average; S2's p orbital along the axis of Vzz holds 1.50 electrons, and the two across it 1.45 each on average. These counts move charge from anions to cations, so they compare only between sites with like neighbours, and to about 0.03 electron. In our tests an imbalance of under 0.2 electron followed the gradient poorly.", "At Ta1, Ta2 and Se, a coarser mesh of k-points may change the gradient by up to a quarter, or by 0.04 × 10²¹ V/m² where it is small."]}, "run_times": {"this_property": ["r²SCAN single point with electric field gradients, 2 runs (10 atoms): 16 s (980 k-points) and 28 s (2,080 k-points) on 16 vCPUs (AMD EPYC).", "r²SCAN single point (10 atoms, 480 k-points): 18 s on 16 vCPUs (AMD EPYC).", "Together these used 17 vCPU-minutes."]}}